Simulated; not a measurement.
{"formula": "KLiSbBr6", "space_group": "P312", "property": "magnetic ground state among collinear orders", "method": {"name": "r²SCAN+rVV10", "program": "dft", "known_error": "On insulators without a U in our tests, it told rightly whether a magnet has a net moment or is an antiferromagnet in 124 of 135, missed measured ordered moments by 0.4 μB on average, and gave an order to 9 of 22 that really have none. Its competing phases and elements may have used any of our builds. Put on one zero, their energies agreed within 0.13 meV per atom in nine of ten, but about one magnetic run in fifty ended in another state."}, "notes": ["The moments are spins alone, and a site's is that within a sphere whose radius is about 0.4 of its atom's shortest bond.", "The values with spin–orbit coupling rest on a further run, with no atom moved and the spins started along c. All the others leave it out."], "caution": "Some of these results are doubtful; see the notes after them.", "values": {"magnetic_order": "antiferromagnetic", "kind_of_order_is_decided_in_this_method": false, "net_moment_μB_per_formula_unit": 0.0, "site_moments_μB": {"Sb": [0.16, -0.16], "Br": [0.1, -0.1]}, "with_spin_orbit": {"sizes_of_spin_moments_μB": {"Sb": 0.16}}, "without_it_on_the_same_k_points": {"sizes_of_spin_moments_μB": {"Sb": 0.16}}, "list_of_orders": [{"order": "the ground state's order (spins opposed in none of the Sb–Sb pairs at 6.96 Å and all at 7.00 Å)", "energy_meV_per_magnetic_atom": -0.8}, {"order": "spins opposed in 2/3 of the Sb–Sb pairs at 6.96 Å and none at 7.00 Å", "energy_meV_per_magnetic_atom": -0.4}, {"order": "spins opposed in 2/3 of the Sb–Sb pairs at 6.96 Å and all at 7.00 Å", "energy_meV_per_magnetic_atom": -0.4}, {"order": "parallel spins", "energy_meV_per_magnetic_atom": 0}]}, "structure": {"cell": {"a": 6.956, "c": 7.002}, "sites": [["K", "1a", 0, 0, 0], ["Li", "1d", "1/3", "2/3", 0.5], ["Sb", "1f", "2/3", "1/3", 0.5], ["Br", "6l", 0.3695, 0.0009, 0.7227]], "relaxed_in": "r²SCAN+rVV10", "starting_structure": "a calculated one from the Alexandria database"}, "ground_state": {"method": "r²SCAN+rVV10", "program": "dft", "energy_above_hull_meV_per_atom": 48}, "notes_on_the_results": {"notes": ["By their coarse meshes of k-points, the list's energies can be several meV off.", "The magnetic order is undecided, since the lowest states are too close to rank with confidence. One of them has a net moment of 1.0 μB per formula unit, and the values are for another. Spins are parallel out to 4.04 Å, and opposed in all of the Br–Br pairs at 4.29 Å and in none at 4.45 Å. The spins form (001) layers 1.6 to 3.9 Å apart, three up and three down. With its spins parallel, the net moment is 0.98 μB per formula unit, which counts the spin outside the spheres too.", "This is the lowest state found from five collinear starts. The list's distances and energies, per Sb or Br atom, are from rougher runs with fewer k-points, on the structure relaxed from parallel spins. With the full k-points, and relaxed only where that promised a gain, this state lies 0.9 meV per Sb or Br atom below parallel spins. Relaxing this order promised next to no gain, so its structure is the one to which the parallel start relaxed. The gap depends on the order: in r²SCAN+rVV10 and on the same k-points, another state, with a net moment of 1.0 μB per formula unit, has no gap. The list leaves out the state without moments, which lies at +7.8.", "In r²SCAN+rVV10, a gap as narrow as this crystal's is often half the real one, or less.", "By the formula's charges, its Sb has a partly filled s shell, so in the real crystal those ions may split into two valences, and have no moments. In our tests the lowest forms of BaBiO₃, SrBiO₃ and BiO₂ had two Bi sites and no moments."]}}